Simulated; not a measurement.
{"material": "amorphous SiO₂/largely crystalline HfO₂ with an oxide layer of Ga, at 3.6×10¹⁴ cations/cm²", "family": "thinner and thicker dipole layers between amorphous silica and largely crystalline hafnia", "design": {"dopant": "Ga", "codopant": null, "share": 50, "cations": 4}, "added_cations_1e14_per_cm2": {"Ga": 3.63}, "method": "Learned potentials made this structure. NEP89 quenched the two films, and PET-MAD relaxed them, and then, with every mass set to 25 u, melted the middle of the stack at 5000 K, held it at 3200 K for 4.5 ps, cooled it to 1400 K in 9 ps and then to 100 K, and relaxed it. r²SCAN at 500 eV (PAW, Γ point, dipole correction) then relaxed it for up to 12 steps, towards 0.12 eV/Å. Atoms tagged 0 stayed where the potentials put them, and those tagged 2 moved as one body. The undoped stacks' and crystalline oxides' values were calculated beforehand in the DFT code, with the same PAW files. A threshold shift is the vacuum step of a blank, which is the same stack with a layer of HfO₂, less this stack's. The blank's layer has as many cations as this one. What HSE06 adds to the blank is taken from a blank with eight. No cell was tested for whether bonds still join the silica to the hafnia.", "check_against_measurements": "At this dose the method failed its check. With La, Al and Y, mean shifts from the blank were 0.165 V off, where predicting no shift gives 0.166, though the three came out in the measured order. From the stack with no layer, which wasn't the check's zero, they were 0.05 V off. The measured values were interpolated or scaled from other doses, and the other elements and quantities are unchecked at this one. No measured shift was compared for Ga.", "limits": "There is no silicon channel, gate metal or fixed charge, and the layer was put at the interface by hand. The potentials have no explicit long-range electrostatics. PET-MAD's energies favour large dipoles more than r²SCAN's do, so it probably exaggerates differences between layers. The slab's free faces can set its gap. The melt's height is fixed by an assumed volume for each oxide, which the added thickness mostly repeats.", "note": "This is one small glass. Its step scatters from glass to glass by 0.6 to 1.2 V, depending on the layer, so only the mean of many is a prediction. A state's shares are as the DFT code divides it among the atoms, and another division would give other shares.", "zero_of_the_shifts": "The blank only adds HfO₂ to HfO₂, which should shift nothing, yet its vacuum step lies 0.21 ± 0.05 V from that of the stack with no layer, for an unknown cause. So the zero of these shifts is unsure by about that much, and those from the blank were mostly more negative than the measured ones.", "threshold_shift_of_all_cells_V": {"mean": 0.1, "standard_error": 0.074, "cells": 126, "mean_from_the_stack_with_no_layer": 0.311}, "left_out_of_the_mean_because": "the gap was under 0.2 eV", "r2SCAN": {"vacuum_step_hafnia_less_silica_eV": -4.124, "slab_gap_eV": 0.039, "highest_filled_state_shares": {"Si": 0.05, "O": 0.95, "Hf": 0.0, "Ga": 0.0}, "lowest_empty_state_shares": {"Si": 0.0, "O": 0.39, "Hf": 0.61, "Ga": 0.0}, "threshold_shift_V": 2.166, "largest_force_left_eV_per_angstrom": 0.059, "dopants": {"Ga": {"effective_coordination_number": 3.9, "oxygen_bond_angstrom": 1.866, "share_of_its_oxygens_on_Si": 0.64, "share_of_its_oxygens_on_Hf": 0.5}}, "Si_O_Si_bridges": 41, "oxygens_on_one_Si": 14, "O_O_bonds": 0}, "structure_from_the_learned_potentials": {"cell_angstrom": [10.5, 10.5, 28.0], "elements": "Si Si Si O Si O Si O O O O Si Si Si Si O O Si O Si Si O O Si O Si O O Si O O Si O Si O Si Si O Si Si Si O O O O O O O O Si O O O O Si O O O O O O O O O O O O O O O O O O Hf Hf O O O O O O O O O Hf O O O O O O O O Hf O O O Hf O Hf O O Hf O Hf Hf Hf O O O Hf O O Hf Hf O O Hf O O Hf Hf O O O Hf Hf O O Hf Hf O Hf O O O O Hf Hf O O Hf O O O Ga Ga O O O Ga Ga O O", "tags": "1011110001110111010111011010011010000100011100000101010010010000010101112111121121112221222121112212112211222222221122221121211112112121121212211111111111", "positions_angstrom": [[4.413, 6.394, 10.948], [4.583, 10.281, 6.384], [7.96, 7.18, 15.31], [0.0, 0.681, 11.918], [0.857, 1.579, 12.93], [8.4, 4.096, 10.336], [7.96, 3.932, 8.769], [3.571, 0.845, 5.626], [2.392, 4.998, 7.888], [2.392, 0.828, 12.788], [5.706, 6.638, 9.99], [7.898, 9.132, 13.301], [2.43, 1.911, 6.143], [3.679, 1.106, 11.722], [4.502, 3.881, 13.025], [3.016, 0.931, 10.264], [4.439, 0.126, 7.987], [3.116, 2.886, 15.481], [9.932, 1.533, 7.642], [8.85, 5.331, 11.34], [9.603, 10.188, 11.006], [6.318, 8.809, 13.197], [4.771, 2.489, 9.164], [4.783, 8.948, 12.781], [4.481, 5.102, 11.974], [3.667, 1.329, 8.788], [3.133, 6.312, 9.998], [2.744, 3.464, 5.714], [8.448, 7.494, 6.94], [7.739, 5.339, 12.515], [3.746, 8.992, 14.103], [3.612, 7.319, 6.671], [4.484, 1.743, 18.892], [7.721, 10.218, 6.202], [0.664, 5.128, 6.022], [2.115, 6.365, 8.719], [6.062, 6.389, 8.409], [5.694, 4.035, 14.149], [2.249, 4.91, 6.263], [8.604, 1.15, 8.496], [9.87, 1.815, 6.038], [3.281, 3.746, 14.146], [10.405, 8.952, 10.325], [8.788, 6.743, 10.5], [9.361, 3.34, 5.701], [0.924, 1.578, 5.573], [7.606, 2.42, 8.311], [9.434, 7.773, 8.218], [8.337, 8.736, 5.9], [9.962, 7.502, 9.689], [4.711, 6.505, 7.549], [4.391, 2.485, 12.187], [7.852, 10.403, 7.815], [8.439, 9.443, 11.833], [9.651, 4.77, 6.444], [9.295, 4.494, 8.017], [0.714, 6.523, 9.468], [6.132, 10.405, 5.857], [3.072, 6.178, 5.614], [8.301, 10.38, 14.216], [4.128, 8.732, 6.084], [7.008, 7.414, 7.634], [8.808, 6.131, 6.11], [6.715, 4.896, 8.399], [2.352, 7.602, 7.68], [0.552, 0.977, 14.444], [8.712, 0.802, 5.459], [4.3, 7.704, 11.91], [2.51, 1.845, 7.77], [8.943, 0.737, 9.99], [7.323, 5.658, 15.367], [2.201, 6.205, 13.789], [8.588, 1.631, 22.468], [2.869, 6.723, 18.322], [8.521, 0.014, 18.36], [4.027, 6.979, 16.459], [8.365, 2.786, 14.355], [8.558, 3.382, 20.513], [6.76, 3.645, 17.341], [9.643, 3.096, 16.828], [0.903, 8.617, 22.541], [7.182, 8.885, 18.384], [6.485, 6.472, 17.79], [1.759, 4.941, 18.643], [4.712, 5.119, 20.998], [8.591, 8.623, 22.477], [8.555, 10.37, 20.521], [1.961, 3.567, 16.424], [5.832, 3.372, 20.701], [3.342, 1.623, 22.48], [8.56, 6.881, 20.512], [7.127, 1.587, 18.9], [0.588, 6.875, 20.712], [2.939, 3.322, 18.406], [4.325, 5.117, 18.457], [9.304, 5.182, 18.558], [3.343, 8.614, 22.468], [7.302, 6.872, 22.094], [9.681, 1.596, 18.962], [9.968, 5.127, 20.999], [2.036, 1.529, 18.308], [6.737, 8.16, 15.693], [7.296, 3.377, 22.094], [3.308, 6.852, 20.52], [8.282, 7.06, 18.47], [3.167, 10.461, 18.472], [9.968, 8.622, 21.011], [3.302, 10.376, 20.523], [3.303, 3.363, 20.514], [3.341, 5.11, 22.474], [9.968, 1.624, 21.006], [0.901, 1.625, 22.536], [0.898, 5.125, 22.532], [7.299, 10.374, 22.102], [5.57, 8.475, 17.227], [1.303, 6.703, 16.95], [0.58, 3.374, 20.715], [2.052, 10.37, 22.111], [6.152, 8.62, 22.525], [0.581, 10.372, 20.728], [8.492, 3.171, 18.428], [5.606, 5.093, 16.648], [6.147, 5.123, 22.523], [1.946, 8.857, 18.196], [8.588, 5.131, 22.464], [0.318, 4.776, 16.785], [5.862, 1.7, 17.363], [8.597, 7.774, 13.96], [7.55, 0.873, 16.631], [2.051, 6.866, 22.104], [0.371, 8.58, 16.962], [4.345, 8.408, 18.879], [4.711, 1.624, 21.004], [9.714, 8.576, 18.82], [6.149, 1.63, 22.527], [4.796, 10.366, 17.124], [9.868, 10.308, 16.802], [4.719, 8.618, 21.001], [9.116, 1.283, 15.281], [5.827, 10.373, 20.717], [0.991, 3.135, 12.905], [2.052, 3.37, 22.102], [5.834, 6.869, 20.703], [1.608, 8.936, 15.366], [3.17, 1.29, 15.413], [7.538, 4.306, 13.93], [2.357, 10.42, 14.522], [4.364, 3.201, 16.601], [9.099, 7.285, 16.553], [10.331, 5.322, 11.936], [2.755, 7.453, 14.889], [0.831, 4.995, 13.374], [4.656, 10.377, 12.048], [10.405, 5.083, 14.978]]}, "structure_after_r2SCAN": {"cell_angstrom": [10.5, 10.5, 28.0], "elements": "Si Si Si O Si O Si O O O O Si Si Si Si O O Si O Si Si O O Si O Si O O Si O O Si O Si O Si Si O Si Si Si O O O O O O O O Si O O O O Si O O O O O O O O O O O O O O O O O O Hf Hf O O O O O O O O O Hf O O O O O O O O Hf O O O Hf O Hf O O Hf O Hf Hf Hf O O O Hf O O Hf Hf O O Hf O O Hf Hf O O O Hf Hf O O Hf Hf O Hf O O O O Hf Hf O O Hf O O O Ga Ga O O O Ga Ga O O", "tags": "1011110001110111010111011010011010000100011100000101010010010000010101112111121121112221222121112212112211222222221122221121211112112121121212211111111111", "positions_angstrom": [[4.411, 6.302, 10.927], [4.583, 10.281, 6.384], [7.927, 7.008, 15.178], [0.007, 0.54, 11.92], [0.882, 1.478, 12.855], [8.389, 4.058, 10.338], [7.96, 3.932, 8.769], [3.571, 0.845, 5.626], [2.392, 4.998, 7.888], [2.43, 0.774, 12.75], [5.705, 6.604, 10.002], [7.905, 9.014, 13.21], [2.43, 1.911, 6.143], [3.718, 1.034, 11.63], [4.471, 3.774, 12.984], [2.962, 0.859, 10.236], [4.439, 0.126, 7.987], [3.062, 2.699, 15.391], [9.932, 1.533, 7.642], [8.812, 5.3, 11.311], [9.596, 10.122, 10.949], [6.317, 8.75, 13.158], [4.771, 2.489, 9.164], [4.792, 8.864, 12.719], [4.455, 4.986, 11.939], [3.667, 1.329, 8.788], [3.114, 6.298, 10.014], [2.744, 3.464, 5.714], [8.448, 7.494, 6.94], [7.68, 5.278, 12.483], [3.75, 8.908, 14.051], [3.612, 7.319, 6.671], [4.408, 1.533, 18.764], [7.721, 10.218, 6.202], [0.664, 5.128, 6.022], [2.115, 6.365, 8.719], [6.062, 6.389, 8.409], [5.631, 3.995, 14.166], [2.249, 4.91, 6.263], [8.604, 1.15, 8.496], [9.87, 1.815, 6.038], [3.225, 3.573, 14.071], [10.428, 8.888, 10.325], [8.77, 6.718, 10.495], [9.361, 3.34, 5.701], [0.924, 1.578, 5.573], [7.606, 2.42, 8.311], [9.434, 7.773, 8.218], [8.337, 8.736, 5.9], [9.957, 7.453, 9.672], [4.711, 6.505, 7.549], [4.47, 2.353, 12.208], [7.852, 10.403, 7.815], [8.405, 9.381, 11.75], [9.651, 4.77, 6.444], [9.295, 4.494, 8.017], [0.705, 6.475, 9.465], [6.132, 10.405, 5.857], [3.072, 6.178, 5.614], [8.351, 10.208, 14.174], [4.128, 8.732, 6.084], [7.008, 7.414, 7.634], [8.808, 6.131, 6.11], [6.715, 4.896, 8.399], [2.352, 7.602, 7.68], [0.579, 0.906, 14.395], [8.712, 0.802, 5.459], [4.303, 7.557, 11.965], [2.51, 1.845, 7.77], [8.964, 0.723, 9.987], [7.338, 5.472, 15.285], [2.18, 6.044, 13.726], [8.477, 1.399, 22.333], [2.808, 6.505, 18.196], [8.449, -0.214, 18.219], [3.971, 6.787, 16.334], [8.287, 2.614, 14.247], [8.447, 3.15, 20.379], [6.69, 3.433, 17.211], [9.585, 2.879, 16.71], [0.792, 8.385, 22.407], [7.114, 8.658, 18.258], [6.416, 6.251, 17.655], [1.683, 4.718, 18.546], [4.601, 4.887, 20.863], [8.48, 8.391, 22.343], [8.444, 10.138, 20.387], [1.894, 3.36, 16.325], [5.721, 3.141, 20.567], [3.231, 1.392, 22.345], [8.45, 6.649, 20.378], [7.024, 1.35, 18.789], [0.477, 6.644, 20.578], [2.873, 3.123, 18.286], [4.245, 4.904, 18.343], [9.225, 4.948, 18.444], [3.232, 8.382, 22.333], [7.191, 6.64, 21.959], [9.587, 1.369, 18.833], [9.857, 4.895, 20.864], [1.964, 1.324, 18.214], [6.681, 7.948, 15.582], [7.185, 3.145, 21.959], [3.198, 6.621, 20.385], [8.207, 6.842, 18.326], [3.098, 10.263, 18.323], [9.857, 8.39, 20.876], [3.191, 10.144, 20.388], [3.192, 3.132, 20.379], [3.23, 4.878, 22.339], [9.858, 1.393, 20.871], [0.79, 1.393, 22.402], [0.788, 4.893, 22.397], [7.188, 10.142, 21.967], [5.501, 8.24, 17.103], [1.207, 6.497, 16.889], [0.469, 3.143, 20.581], [1.942, 10.139, 21.977], [6.042, 8.388, 22.391], [0.47, 10.14, 20.593], [8.402, 2.943, 18.282], [5.578, 4.873, 16.441], [6.036, 4.892, 22.388], [1.875, 8.675, 18.067], [8.478, 4.899, 22.33], [0.26, 4.574, 16.698], [5.792, 1.485, 17.238], [8.576, 7.628, 13.849], [7.532, 0.739, 16.53], [1.94, 6.635, 21.97], [0.317, 8.384, 16.824], [4.266, 8.181, 18.759], [4.6, 1.392, 20.869], [9.644, 8.357, 18.698], [6.038, 1.398, 22.392], [4.761, 10.139, 17.022], [9.82, 10.11, 16.69], [4.608, 8.386, 20.866], [9.123, 1.158, 15.194], [5.716, 10.142, 20.583], [0.948, 3.036, 12.807], [1.941, 3.139, 21.968], [5.723, 6.637, 20.568], [1.566, 8.776, 15.244], [3.148, 1.101, 15.4], [7.511, 4.156, 13.824], [2.33, 10.289, 14.426], [4.311, 3.026, 16.49], [9.044, 7.112, 16.434], [10.282, 5.281, 11.926], [2.77, 7.351, 14.71], [0.806, 4.861, 13.302], [4.648, 10.264, 11.959], [10.36, 4.903, 14.901]]}, "run_times": ["melt and quench of 2 cells with the learned potential PET-MAD, 64 runs (154 atoms): 1,950 to 4,652 s each on 4 vCPUs (AMD EPYC, Intel Xeon).", "r²SCAN relaxation, 128 runs (154 atoms): 86 to 663 s each on 16 vCPUs (AMD EPYC, Intel Xeon).", "HSE06 single point, 4 runs (154 atoms): 330 to 685 s each on 16 vCPUs (AMD EPYC, Intel Xeon)."]}